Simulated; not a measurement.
{"formula": "La12Si5Bi", "space_group": "Immm", "property": "relaxed structure and formation energy", "method": {"name": "r²SCAN", "program": "dft", "known_error": "On alloys and other crystals with few anions or none in our tests, it missed measured formation enthalpies by 0.05 eV per atom and volumes by 1.5% on average. Its competing phases and elements may have used any of our builds. Put on one zero, their energies agreed within 0.13 meV per atom in nine of ten, but about one magnetic run in fifty ended in another state."}, "notes": ["A learned potential took the relaxation's first steps, and DFT finished it. No distortion of lower symmetry was looked for, except any that an order of spins or orbitals brings, so the crystal may be unstable against one.", "The values with spin–orbit coupling rest on a further run, with no atom moved and the spins started along c. All the others leave it out.", "The hull is built from a list of measured and predicted phases of these elements, in the same method. Most of those were relaxed by a learned potential and then loosely by DFT, which in a few left the potential's cell as it was.", "Without spin–orbit coupling, which lowers free atoms of Tl, Pb, Bi and Po, the cohesive energy is too high.", "The states at the Fermi level are averaged over about 0.1 eV.", "A label such as La1 counts that element's sites, in the structure's order.", "The formation energy is relative to double hcp La, diamond Si and rhombohedral Bi.", "Our list of phases has no other structure of this formula, so none was compared."], "caution": "Some of these results are doubtful; see the notes after them.", "values": {"formation_energy_eV_per_atom": -0.63, "energy_above_hull_meV_per_atom": 29, "cohesive_energy_eV_per_atom": 4.67, "band_gap_eV": 0.0, "states_at_fermi_level_per_eV_per_atom": 0.68, "unenhanced_sommerfeld_coefficient_mJ_per_K2_per_mol_of_atoms": 1.61, "density_g_per_cm3": 6.06, "volume_Å3_per_atom": 30.7, "magnetic_order": "ferromagnetic", "kind_of_order_is_decided_in_this_method": false, "net_moment_μB_per_formula_unit": 3.45, "formation_energy_with_spin_orbit_eV_per_atom": -0.627, "band_gap_with_spin_orbit_eV": 0.0, "states_at_fermi_level_with_spin_orbit_per_eV_per_atom": 0.68, "dimensions_of_bonding": 3, "is_polar": false, "nearest_neighbours_Å": {"Si–Si": 2.39, "La–Si": 3.06, "La–Bi": 3.51}, "neighbours": {"La1": "3 Si (1 at 3.10, 1 at 3.21 and 1 at 3.57 Å), 8 La at 3.61 to 3.97 Å and 1 Bi at 3.65 Å", "La2": "3 Si (1 at 3.06 and 2 at 3.11 Å), 1 Bi at 3.51 Å and 10 La at 3.67 to 4.08 Å", "La3": "4 Si (2 at 3.20, 1 at 3.23 and 1 at 3.32 Å), 9 La at 3.61 to 3.97 Å and 1 Bi at 3.97 Å", "Si1": "8 La (4 at 3.21 and 4 at 3.23 Å) [cube]", "Si2 and Si3": "1 Si at 2.39 to 2.41 Å and 8 La at 3.06 to 3.57 Å", "Bi": "12 La (4 at 3.51, 4 at 3.65 and 4 at 3.97 Å) [icosahedron]"}, "lowest_mixture_of_other_formulas": [{"formula": "La5Si3", "space_group": "I4/mcm", "share_of_atoms": 0.667, "formation_energy_eV_per_atom": -0.676, "structure_is_from": "the Materials Project"}, {"formula": "La5SiBi2", "space_group": "Pnma", "share_of_atoms": 0.222, "formation_energy_eV_per_atom": -0.937, "structure_is_by_analogy": true}, {"formula": "La", "share_of_atoms": 0.111}], "energy_above_that_mixture_meV_per_atom": 29}, "structure": {"cell": {"a": 9.831, "b": 10.239, "c": 10.979}, "sites": [["La", "8l", 0, 0.2003, 0.2253], ["La", "8m", 0.2925, 0, 0.3165], ["La", "8n", 0.2667, 0.184, 0], ["Si", "2a", 0, 0, 0], ["Si", "4g", 0, 0.3823, 0], ["Si", "4j", 0.5, 0, 0.109], ["Bi", "2c", 0.5, 0.5, 0]], "relaxed_in": "r²SCAN", "before_relaxation": {"source": "a calculated one from the Alexandria database", "space_group": "Immm", "cell": {"a": 9.852, "b": 10.164, "c": 10.903}, "sites": [["La", "8l", 0, 0.2011, 0.2275], ["La", "8m", 0.2932, 0, 0.3174], ["La", "8n", 0.2663, 0.1831, 0], ["Si", "2a", 0, 0, 0], ["Si", "4g", 0, 0.3804, 0], ["Si", "4j", 0.5, 0, 0.1097], ["Bi", "2c", 0.5, 0.5, 0]]}}, "notes_on_the_results": {"notes": ["The magnetic order is undecided, since the lowest states are too close to rank with confidence. DFT often gives a metal weak moments that the real one lacks, so this one's may not be real."]}, "run_times": {"relaxation_and_ground_state": ["The learned potential PET-MAD, first guess at the structure, which DFT may not use (18 atoms): 14 s on 4 vCPUs (Intel Xeon).", "r²SCAN single point, 2 runs (18 atoms): 21 s (72 k-points, light settings) and 57 s (16 k-points, spin-polarised) on 4 vCPUs (AMD EPYC).", "r²SCAN single point, 23 runs (spin-polarised): from 18 s (18 atoms, 72 k-points, light settings) to 3.9 min (18 atoms, 192 k-points) on 16 vCPUs (AMD EPYC), summing to 22 min.", "r²SCAN relaxation, 3 runs (spin-polarised): from 51 s (18 atoms, 72 k-points, 6 steps) to 3.8 min (36 atoms, 96 k-points, 4 steps) on 16 vCPUs (AMD EPYC), summing to 8.3 min.", "r²SCAN single point with band energies (18 atoms, 192 k-points, bands at 90 k-points, spin-polarised): 2.0 min on 16 vCPUs (AMD EPYC).", "r²SCAN single point with density of states (18 atoms, 32 k-points, 256-point k-mesh for the density of states, spin-polarised): 41 s on 16 vCPUs (AMD EPYC).", "r²SCAN+SOC single point with density of states (18 atoms, 32 k-points, 256-point k-mesh for the density of states): 2.1 min on 16 vCPUs (AMD EPYC).", "Together these used 9.4 vCPU-hours."]}}